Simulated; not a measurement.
{"formula": "BaSr5Te6", "space_group": "C2/m", "property": "relaxed structure and formation energy", "method": {"name": "r²SCAN+rVV10", "program": "dft", "known_error": "On compounds with a large volume per atom in our tests, it missed measured formation enthalpies by 0.06 eV per atom and volumes by 1.7% on average. Its competing phases and elements may have used any of our builds. Put on one zero, their energies agreed within 0.13 meV per atom in nine of ten, but about one magnetic run in fifty ended in another state."}, "notes": ["A learned potential took the relaxation's first steps, and DFT finished it. No distortion of lower symmetry was looked for, except any that an order of spins or orbitals brings, so the crystal may be unstable against one.", "The values with spin–orbit coupling rest on a further run, with no atom moved. All the others leave it out.", "The hull is built from a list of measured and predicted phases of these elements, in the same method. Most of those were relaxed by a learned potential and then loosely by DFT, which in a few left the potential's cell as it was.", "A label such as Sr1 counts that element's sites, in the structure's order.", "The formation energy is relative to bcc Ba, fcc Sr (ferromagnetic in r²SCAN+rVV10, unlike the real metal; the moments lower that metal by about 8 meV per Sr atom) and trigonal Te.", "Our list of phases has no other structure of this formula, so none was compared.", "The gap in r²SCAN+rVV10 is typically 20 to 30% too narrow, by our tests.", "With spin–orbit coupling a gap in r²SCAN+rVV10 is usually too narrow, so it needn't be nearer the real one than the gap without."], "values": {"formation_energy_eV_per_atom": -2.046, "energy_above_hull_meV_per_atom": 7, "cohesive_energy_eV_per_atom": 4.29, "band_gap_eV": 2.04, "gap_is_direct": false, "least_direct_gap_eV": 2.57, "density_g_per_cm3": 4.88, "volume_Å3_per_atom": 38.06, "magnetic_order": "none", "formation_energy_with_spin_orbit_eV_per_atom": -2.038, "band_gap_with_spin_orbit_eV": 1.77, "least_direct_gap_with_spin_orbit_eV": 2.41, "dimensions_of_bonding": 3, "is_polar": false, "nearest_neighbours_Å": {"Sr–Te": 3.3, "Ba–Te": 3.43}, "neighbours": {"Ba": "6 Te at 3.43 Å [BaTe₆ octahedron]", "Sr1": "6 Te (2 at 3.30 and 4 at 3.37 Å) [SrTe₆ octahedron]", "Sr2": "6 Te (2 at 3.35 and 4 at 3.36 Å) [SrTe₆ octahedron]", "Sr3": "6 Te (2 at 3.31, 2 at 3.36 and 2 at 3.37 Å) [SrTe₆ octahedron]", "Te1": "5 Sr (1 at 3.30 and 4 at 3.36 Å) and 1 Ba at 3.43 Å", "Te2": "5 Sr at 3.31 to 3.37 Å and 1 Ba at 3.43 Å"}, "lowest_mixture_of_other_formulas": [{"formula": "SrTe", "space_group": "Fm-3m", "share_of_atoms": 0.833, "formation_energy_eV_per_atom": -2.04, "structure_is_from": "the Materials Project"}, {"formula": "BaTe", "space_group": "Fm-3m", "share_of_atoms": 0.167, "formation_energy_eV_per_atom": -2.114, "structure_is_from": "the Materials Project"}], "energy_above_that_mixture_meV_per_atom": 7}, "structure": {"cell": {"a": 8.24, "b": 14.271, "c": 8.238, "beta": 109.49}, "sites": [["Ba", "2a", 0, 0, 0], ["Sr", "2d", 0, 0.5, 0.5], ["Sr", "4g", 0, 0.3328, 0], ["Sr", "4h", 0, 0.1651, 0.5], ["Te", "4i", 0.2562, 0, 0.746], ["Te", "8j", 0.2446, 0.3296, 0.7455]], "relaxed_in": "r²SCAN+rVV10", "before_relaxation": {"source": "a calculated one from the Alexandria database", "space_group": "C2/m", "cell": {"a": 8.311, "b": 14.392, "c": 8.308, "beta": 109.49}, "sites": [["Ba", "2a", 0, 0, 0], ["Sr", "2d", 0, 0.5, 0.5], ["Sr", "4g", 0, 0.3327, 0], ["Sr", "4h", 0, 0.1651, 0.5], ["Te", "4i", 0.2566, 0, 0.7458], ["Te", "8j", 0.2444, 0.3294, 0.7453]]}}, "notes_on_the_results": {"notes": ["Through its 6 Te, Ba shares edges with 12 Sr, and corners with 6 Sr. Through their 6 Te, Sr1 and Sr3 each share edges with 2 Ba and 10 Sr, and corners with 2 Ba and 4 Sr (Sr–Te–Sr 177 to 178°). Through its 6 Te, Sr2 shares edges with 3 Ba and 9 Sr, and corners with 6 Sr (Sr–Te–Sr 177 to 178°).", "The relaxed crystal is itself among the listed phases, one from Alexandria.", "No moments survive from a start with parallel spins.", "The band gap is indirect, from Γ to the zone-boundary point k = (0.5, 0.5, −0.5). The least direct gap lies at a point near k = (0, 0.8, 0). Here k is in the reciprocal axes of the conventional cell."]}, "run_times": {"relaxation_and_ground_state": ["The learned potential PET-MAD, first guess at the structure, which DFT may not use (12 atoms): 10 s on 4 vCPUs (AMD EPYC).", "r²SCAN+rVV10 single point, 2 runs (12 atoms): 11 s (18 k-points) and 17 s (3×3×3 k-mesh, spin-polarised) on 4 vCPUs (AMD EPYC).", "r²SCAN+rVV10 relaxation, 2 runs (12 atoms): 11 s (3×3×3 k-mesh, 5 steps) and 13 s (100 k-points, 2 steps) on 16 vCPUs (AMD EPYC).", "r²SCAN+rVV10 single point with band energies, 2 runs (12 atoms, 3×3×3 k-mesh): 17 s (bands at 75 k-points) and 18 s (bands at 72 k-points) on 16 vCPUs (AMD EPYC).", "r²SCAN+rVV10+SOC single point with band energies, 2 runs (12 atoms, 18 k-points): 17 s (with a search for the band edges over many further k-points) and 18 s (bands at 12 k-points) on 16 vCPUs (AMD EPYC).", "Together these used 28 vCPU-minutes."]}}